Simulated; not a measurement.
{"defect": "interstitial Na", "place": "1.7 Å into the amorphous SiO₂ from interface 2, amorphous InGaZnO₄ over amorphous SiO₂", "stack": "amorphous SiO₂ on amorphous InGaZnO₄", "series": ["an interstitial at one place by the interface (at atom O222) in a stack of amorphous SiO₂ on amorphous InGaZnO₄, by its element"], "model": "The clean cell has 245 atoms and is 11.0 × 11.0 Å in the plane. It repeats 14 Å of amorphous InGaZnO₄ and 12 Å of amorphous SiO₂, with no vacuum. The periodic stack has 14 Å of amorphous InGaZnO₄ and 12 Å of amorphous SiO₂, with two abrupt interfaces and no hydrogen. Both glasses were melted and quenched together, with walls to keep their cations from mixing, on the learned potential NEP89, and then annealed on the learned potential PET-MAD, while a restraint kept the layers from polarising along the normal. This one was chosen from 8 that r²SCAN relaxed, by their energies, gaps, built-in fields and odd coordinations. r²SCAN aged it by keeping whichever of 644 local disturbances lowered it, and relaxed its atoms and its period at a fixed area. The disorder of so small a cell leaves a built-in field of about 0.6 V/nm in the amorphous SiO₂, in r²SCAN. It is one model of many possible local structures.", "method": "Plane-wave PAW DFT in our DFT code, with waves that fade out about a cutoff of 510 eV and end at 561, the one k-point (¼, ¼, ¼) and 0.01 eV of Gaussian smearing. The meta-GGA r²SCAN and the screened hybrid HSE06 each relaxed all the atoms, at a fixed lattice. The learned potential PET-MAD, which knows no charge, relaxed 72 starts near this site and proposed 16 forms. Rough neutral single points, and then the relaxed states' orbitals, suggested which charges could be stable with the Fermi level between about -1.1 and 4.2 eV on HSE06's scale below. No charge past ±4 was tried, nor past ±2 in a cell that differs from the clean one only by an O atom or an added H. r²SCAN relaxed the likeliest forms, and some that were built by rule, with the charge +1 or 0. In each charge that it held, it also relaxed any new form among the lowest two that another learned potential found from those forms and 32 or more distortions. That search had two rounds, whose starts and forms are counted together, repeats included. The second had more and other distortions, and handed up to twice as many forms to r²SCAN. HSE06 relaxed the lowest of them and further starts, with the charge +1 or 0. Each charge's lowest state was then solved again, in every functional, with a free spin and a search for lower electronic states. A charge counts only if it stays at the defect. Its periodic images are removed by this study's own solution of Komsa and Pasquarello's model, with a Gaussian charge and a fitted dipole between layers of calculated permittivity, lined up at the far atoms. As a check, HSE06 relaxed each state again in a cell of twice the area, without that search. A layer's band edges are calculated apart, in the same functional on a k-mesh, and lined up by the potential at its inner atoms. They are the bulk material's, and lack a thin layer's confinement, though a monolayer's are those of the lone sheet. A crystal's have r²SCAN's shift from spin–orbit coupling, which nothing else has, and a glass's lie in the tails of its bands. No energy has vibrations or temperature.", "known_errors": "Against 10 measured levels of dangling bonds at Si and SiC under SiO₂, HSE06 was 0.58 eV off on average (28% of the gap). That failed our check, as it did no better between like cases than predicting no change. On Si its +1/0 levels were on average 0.31 eV too low (28%), and its 0/−1 levels 0.13 eV too high (12%). On SiC those of a C adatom over a second-layer C, which may not be the measured centre, were 2.01 eV too high (62%). Against 46 measured levels of main-group defects in bulk crystals, placed in the middle of such stacks' channels, HSE06 gave a value for 43, and was 0.13 eV off on average (7% of the gap). That missed our marks, but beat predicting no change between like cases. Against 24 measured levels of transition metals placed likewise, HSE06 was 0.18 eV off on average (13% of the gap). That passed our check. Against 9 measured levels in insulators, which are less surely assigned, HSE06 gave a value for 7, and was 0.54 eV off on average (8% of the insulator's calculated gap), mostly too low. That missed our marks, but beat predicting no change between like cases. Against 36 measured valence offsets at insulators, HSE06 was 0.73 eV off on average (36% of their size), mostly too low. That missed our marks, but beat predicting no change between like cases. HSE06's isotropic hyperfine couplings were a median of 22% from 9 measured ones. That missed our marks, but beat predicting no change between like cases. This stack's HSE06 barrier for holes from amorphous InGaZnO₄ into amorphous SiO₂, as a mean over its interfaces, is 0.81 eV (51%) under one laboratory's measurement. A 4×4 k-mesh moved r²SCAN's formation energies of seven defects by up to 0.03 eV (about 1%) in a stack on Si that is 12 Å wide, and a Si vacancy's by 0.18 eV (about 5%) in one of 11 Å. The search for forms had one round unless the method says two, and it can miss a lower one, above all in a glass. After one round, a harder search put some charge over 0.1 eV lower in r²SCAN in 18 of 70 random defects, by 0.55 eV on average (19% of those formation energies) and up to 1.3. After two, a third round did so in 8 of 50 others, by 0.47 eV on average (23% of those formation energies) and up to 1.0. A state with fewer than two unpaired electrons had our DFT code's light search for lower electronic states, and its standard one lowered none of 180 such states. In 139 defects, VASP's r²SCAN levels on the same structures differed by 0.02 eV on average (0.8% of the first layer's HSE06 gap).", "notes": ["None of the other charges that were tried gave HSE06 a deep level in that range. This cell can't show a shallow level.", "The defect may have further levels in its own layer's wider gap, since a charge whose orbital lies in the bands of amorphous InGaZnO₄ can't be kept on it here."], "conventions": "Edges, levels and orbitals count from each functional's own valence edge of amorphous InGaZnO₄, where that layer comes nearest to the defect. A formation energy has the Fermi level there, and exchanges atoms with bcc Na. A solid element has its r²SCAN structure, a dense k-mesh, and no spin unless it's Cr, Mn, Fe, Co or Ni. A hybrid's energy for a metal is a doubtful zero, as the program often warned there of an unstable state, and its search lowered Co and Ni by 0.1 to 0.3 eV an atom. Atoms keep their numbers in the clean stack. The near atoms' places count from the defect's centre, with z across the layers. Each is at its periodic image nearest that, so a bond may cross the cell's edge. An IAO charge is an atom's charge in our DFT code's intrinsic atomic orbitals.", "band_edges_eV": {"HSE06": {"amorphous InGaZnO₄": {"valence": 0.0, "conduction": 2.62}, "amorphous SiO₂": {"valence": -1.04, "conduction": 6.43}}, "HISS": {"amorphous InGaZnO₄": {"valence": 0.0, "conduction": 3.55}, "amorphous SiO₂": {"valence": -1.2, "conduction": 7.34}}, "TASK": {"amorphous InGaZnO₄": {"valence": 0.0, "conduction": 2.47}, "amorphous SiO₂": {"valence": -1.26, "conduction": 7.24}}, "r²SCAN": {"amorphous InGaZnO₄": {"valence": 0.0, "conduction": 1.51}, "amorphous SiO₂": {"valence": -1.05, "conduction": 5.31}}}, "lowest held charges as the Fermi level rises through the gap of amorphous InGaZnO₄": {"HSE06": ["+1"], "HISS": ["+1"], "TASK": ["+1"], "r²SCAN": ["+1"]}, "charge_states": [{"charge": "+1", "formation_energy_eV": {"HSE06": -4.82, "HISS": -5.49, "r²SCAN": -4.15}, "in_HSE06": {"net_spin_moment_mu_B": 0, "atoms": [{"atom": "Na246", "bonds_angstrom": {"O99": 2.311, "O129": 2.38, "O211": 2.467, "O195": 2.56, "O118": 2.653}, "iao_charge": 0.86}], "new_bonds_angstrom": {"O99–Na246": 2.31, "O118–Na246": 2.65, "O129–Na246": 2.38, "O195–Na246": 2.56, "O211–Na246": 2.47}, "largest_move_of_a_host_atom_angstrom": {"within 5 Å": 0.34, "beyond": 0.12}, "included_correction_for_periodic_images_eV": 0.13, "near_atoms_angstrom": {"Na246": [0.0, 0.0, 0.0], "O99": [0.31, 2.28, 0.23], "O129": [-0.66, -1.32, -1.87], "O211": [-1.65, 0.37, 1.8], "O195": [-1.75, -1.83, 0.34], "O118": [2.47, 0.84, 0.46], "Si141": [-2.08, -1.78, -1.24], "Si156": [-2.19, -1.12, 1.75], "O213": [1.69, -0.57, 2.49], "Si153": [2.74, -0.58, 1.28], "Si152": [1.84, 2.33, 0.85], "O94": [2.33, -1.97, 0.48], "Si154": [-0.87, 3.38, -0.02], "O216": [-3.16, -0.63, -1.5], "Si150": [0.12, -1.44, -3.29], "O113": [1.69, -1.54, -2.88], "O222": [1.74, 2.41, 2.46]}}, "change of HSE06's formation energy in a cell of twice the area, eV": 0.01, "higher_forms_without_the_electronic_search": {"r²SCAN": [{"eV_higher": 1.2, "net_spin_moment_mu_B": 0, "new_bonds_angstrom": {"Ga6–O213": 2.03, "In23–O88": 2.3, "Zn42–O81": 1.95, "Zn42–O204": 2.02, "Zn42–Na246": 2.88, "O71–Na246": 2.19, "O95–Na246": 2.24, "O124–Na246": 2.45, "O198–Na246": 2.64, "O217–Na246": 2.52, "O222–Na246": 2.71}, "broken_bonds_angstrom": {"Ga6–O81": 3.45, "Zn42–O71": 3.42, "Zn42–O95": 3.27}}]}}], "charges_tried_and_not_held": {"HSE06": {"0": "an electron lay in the stack's own empty states, wholly or in part"}, "r²SCAN": {"0": "an electron lay in the stack's own empty states, wholly or in part"}}, "agreement_of_the_functionals": {"formation_energies_of_one_sign": "1 of 1"}, "run_times": ["r²SCAN relaxation in our DFT code (245 atoms): 102 s on 16 vCPUs (AMD EPYC).", "search of the defect's forms with the learned potential PET-MAD, 2 runs (246 atoms): 295 to 579 s each on 16 vCPUs (AMD EPYC, Intel Xeon).", "r²SCAN single point with a search for lower states in our DFT code (245 atoms): 126 s on 16 vCPUs (AMD EPYC).", "r²SCAN rough single points on the proposed forms in our DFT code, 4 runs (246 atoms): 142 to 151 s each on 16 vCPUs (AMD EPYC 9755, Intel Xeon 6975P-C).", "r²SCAN relaxation in our DFT code, 8 runs (246 atoms): 13 to 20 s each on one H100.", "relaxations with a learned potential, and not DFT, 2 runs (246 atoms): 9 to 12 s each on one shared H100.", "r²SCAN single point with a search for lower states in our DFT code (246 atoms): 13 s on one H100.", "HSE06 relaxation in our DFT code (245 atoms): 22 s on one H200.", "HSE06 single point with a search for lower states in our DFT code (245 atoms): 39 s on one H200.", "HSE06 relaxation in our DFT code, 4 runs (246 to 491 atoms): 20 to 40 s each on one H100.", "HSE06 single point with a search for lower states in our DFT code (246 atoms): 38 s on one H100.", "HISS single point with a search for lower states in our DFT code (246 atoms): 53 s on one H100.", "HISS single point with a search for lower states in our DFT code (245 atoms): 61 s on one H200.", "TASK single point with a search for lower states in our DFT code (246 atoms): 13 s on one H100.", "TASK single point with a search for lower states in our DFT code (245 atoms): 119 s on 16 vCPUs (AMD EPYC)."]}